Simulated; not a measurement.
{"formula": "Sn3Br5F", "space_group": "C2/m", "property": "electric field gradients and quadrupole couplings", "method": {"name": "r²SCAN+rVV10", "program": "dft", "known_error": "In our tests on 74 crystals, 83 quadrupole couplings of various elements lay typically 10% from the measured ones, and within 25% four times in five, though small ones can be far off."}, "notes": ["The gradients are for atoms at rest. Vzz is the tensor's principal value of largest size. A coupling is the size of eQVzz/h, for the isotope's tabulated quadrupole moment Q (Stone, IAEA, INDC(NDS)-0833, 2021). A site's number counts its element's sites in the structure's order.", "Spin–orbit coupling is left out, which can move the gradients at and beside Sn. In our tests it moved some heavy elements' by next to nothing, and Bi's in Bi₂Se₃ by over half.", "The remaining notes are on the crystal's structure and ground state.", "The gap of a halide in r²SCAN+rVV10 is typically 25 to 35% too narrow, by our tests."], "caution": "Some of these results are doubtful; see the notes after them.", "structure": {"cell": {"a": 12.759, "b": 9.795, "c": 9.748, "beta": 108.75}, "sites": [["Sn", "2a", 0, 0, 0], ["Sn", "2c", 0, 0, 0.5], ["Sn", "4i", 0.2582, 0, 0.3755], ["Sn", "4i", 0.3452, 0, 0.8283], ["Br", "4g", 0, 0.2926, 0], ["Br", "4i", 0.2409, 0, 0.0847], ["Br", "4i", 0.4715, 0, 0.6581], ["Br", "8j", 0.1801, 0.1985, 0.6351], ["F", "4i", 0.0718, 0, 0.2898]], "relaxed_in": "r²SCAN+rVV10", "starting_structure": "a calculated one from the Alexandria database"}, "values": {"sites": {"Sn1": {"Vzz_1e21_V_per_m2": 19.0, "asymmetry": 0.08}, "Sn2": {"Vzz_1e21_V_per_m2": 9.18, "asymmetry": 0.57}, "Sn3": {"Vzz_1e21_V_per_m2": -11.0, "asymmetry": 0.03}, "Sn4": {"Vzz_1e21_V_per_m2": -14.2, "asymmetry": 0.27}, "Br1": {"Vzz_1e21_V_per_m2": -22.3, "asymmetry": 0.72, "Vzz_axis": "at 90° to its shortest bond (to Sn)", "isotope": "79Br", "quadrupole_coupling_size_MHz": 166, "highest_NQR_line_MHz": 90.1}, "Br2": {"Vzz_1e21_V_per_m2": -19.6, "asymmetry": 0.87, "Vzz_axis": "along b", "isotope": "79Br", "quadrupole_coupling_size_MHz": 146, "highest_NQR_line_MHz": 81.9}, "Br3": {"Vzz_1e21_V_per_m2": 24.1, "asymmetry": 0.47, "Vzz_axis": "towards a neighbouring Sn", "isotope": "79Br", "quadrupole_coupling_size_MHz": 180, "highest_NQR_line_MHz": 93.3}, "Br4": {"Vzz_1e21_V_per_m2": -16.1, "asymmetry": 0.83, "Vzz_axis": "at 90° to its shortest bond (to Sn)", "isotope": "79Br", "quadrupole_coupling_size_MHz": 120, "highest_NQR_line_MHz": 66.5}, "F": {"Vzz_1e21_V_per_m2": -5.64, "asymmetry": 0.23}}}, "ground_state": {"method": "r²SCAN+rVV10", "program": "dft", "energy_above_hull_meV_per_atom": 122, "magnetic_order": "none"}, "notes_on_the_results": {"notes": ["By Löwdin's projections, Br1's p orbital along the axis of Vzz holds 1.94 electrons, and the two across it 1.71 each on average; Br2's p orbital along the axis of Vzz holds 1.93 electrons, and the two across it 1.70 each on average; Br3's p orbital along the axis of Vzz holds 1.63 electrons, and the two across it 1.88 each on average. These counts move charge from anions to cations, so they compare only between sites with like neighbours, and to about 0.03 electron. In our tests such counts followed large changes of a gradient, but not always those of about 10%.", "Where the asymmetry is near 1, Vzz's sign and axis say little.", "The remaining notes are on the crystal's structure and ground state.", "The crystal's relaxation moved far from the starting structure."]}, "run_times": {"this_property": ["r²SCAN+rVV10 single point with electric field gradients (18 atoms, 75 k-points): 14 s on 16 vCPUs (Intel Xeon).", "r²SCAN+rVV10 single point (18 atoms, 75 k-points): 9 s on 16 vCPUs (AMD EPYC).", "Together these used 6.1 vCPU-minutes."]}}